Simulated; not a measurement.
{"material": "amorphous SiO₂/largely crystalline HfO₂ with an oxide layer of 75% Zr and 25% La", "family": "dipole layers between amorphous silica and largely crystalline hafnia", "design": {"dopant": "La", "codopant": "Zr", "share": 75}, "added_cations_1e14_per_cm2": {"La": 1.81, "Zr": 5.44}, "method": "Learned potentials made this structure. NEP89 quenched the two films, and PET-MAD relaxed them, and then, with every mass set to 25 u, melted the middle of the stack at 5000 K, held it at 3200 K for 4.5 ps, cooled it to 1400 K in 9 ps and then to 100 K, and relaxed it. r²SCAN at 500 eV (PAW, Γ point, dipole correction) then relaxed it for up to 12 steps, towards 0.12 eV/Å. Atoms tagged 0 stayed where the potentials put them, and those tagged 2 moved as one body. The undoped stacks' and crystalline oxides' values were calculated beforehand in the DFT code, with the same PAW files. A threshold shift is the vacuum step of a blank, which is the same stack with a layer of HfO₂, less this stack's.", "check_against_measurements": "This method missed its check: for six elements, differences between mean shifts were 0.32 V off, where 0.25 was allowed and predicting no change gives 0.44. That supports a large change's direction, and not its size. The other quantities are unchecked. No measured shift was compared for Zr.", "limits": "There is no silicon channel, gate metal or fixed charge, and the layer was put at the interface by hand. The potentials have no explicit long-range electrostatics. PET-MAD's energies favour large dipoles more than r²SCAN's do, so it probably exaggerates differences between layers. The slab's free faces can set its gap. The melt's height is fixed by an assumed volume for each oxide, which the added thickness mostly repeats.", "note": "This is one small glass. Its step scatters from glass to glass by 0.6 to 1.2 V, depending on the layer, so only the mean of many is a prediction. A state's shares are as the DFT code divides it among the atoms, and another division would give other shares.", "zero_of_the_shifts": "The blank only adds HfO₂ to HfO₂, which should shift nothing, yet its vacuum step lies 0.26 ± 0.05 V from that of the stack with no layer, for an unknown cause. So the zero of these shifts is unsure by about that much, and those from the blank were mostly more negative than the measured ones. This layer's mean shift is negative from the blank and positive from the stack with no layer, so the calculation doesn't show which way it moves a threshold.", "threshold_shift_of_all_cells_V": {"mean": -0.254, "standard_error": 0.067, "cells": 128, "mean_from_the_stack_with_no_layer": 0.01}, "r2SCAN": {"vacuum_step_hafnia_less_silica_eV": -1.861, "slab_gap_eV": 3.713, "highest_filled_state_shares": {"O": 0.95, "Si": 0.05, "Hf": 0.0, "Zr": 0.0, "La": 0.0}, "lowest_empty_state_shares": {"O": 0.34, "Si": 0.01, "Hf": 0.11, "Zr": 0.53, "La": 0.02}, "threshold_shift_V": 0.855, "largest_force_left_eV_per_angstrom": 0.095, "dopants": {"La": {"effective_coordination_number": 5.89, "oxygen_bond_angstrom": 2.443, "share_of_its_oxygens_on_Si": 0.5, "share_of_its_oxygens_on_Hf": 0.5}, "Zr": {"effective_coordination_number": 5.03, "oxygen_bond_angstrom": 2.061, "share_of_its_oxygens_on_Si": 0.38, "share_of_its_oxygens_on_Hf": 0.54}}, "Si_O_Si_bridges": 41, "oxygens_on_one_Si": 15, "O_O_bonds": 0}, "structure_from_the_learned_potentials": {"cell_angstrom": [10.5, 10.5, 29.0], "elements": "O Si O Si O O O O O O Si O Si O O O O Si O Si O O O Si O O Si O O O O Si Si Si O O Si O Si O O O O O O O Si Si Si O Si O Si Si O Si O O O O Si O Si Si O O O O O O Si O O Hf O O Hf Hf Hf Hf O Hf O O Hf O Hf Hf Hf Hf O Hf O O O Hf O O Hf Hf O O O O O O O O O O O Hf Hf O O O O O Hf O Hf Hf O Hf Hf O O O Hf O O O O O O O Hf O O O O O O O Zr Zr O O La La Zr Zr Zr O O O O O O O O O O Zr O O O", "tags": "01110011101001001010010001100110000011100011000111010000011110111111101121121222211212222111122112211222212212121121222121121112222112111112121111111111111111111111111", "positions_angstrom": [[3.092, 1.121, 7.559], [0.94, 9.191, 10.361], [4.982, 6.323, 10.053], [6.655, 0.149, 10.485], [2.183, 6.984, 5.767], [3.866, 6.94, 7.808], [1.85, 2.381, 9.405], [0.589, 7.627, 10.223], [2.583, 3.957, 13.945], [9.058, 6.115, 8.477], [1.917, 3.447, 15.418], [5.565, 9.463, 7.4], [1.804, 0.98, 8.524], [0.496, 4.67, 9.278], [3.583, 2.873, 5.745], [0.832, 9.074, 6.406], [9.26, 2.009, 10.437], [8.568, 6.41, 6.966], [1.902, 10.087, 9.37], [7.041, 9.083, 7.962], [3.903, 4.361, 8.042], [0.305, 3.397, 14.923], [1.005, 6.893, 8.079], [4.42, 4.039, 6.527], [9.868, 6.897, 6.077], [4.952, 7.544, 12.654], [1.005, 7.832, 15.116], [9.535, 0.22, 5.398], [8.294, 2.97, 8.027], [2.101, 1.564, 13.168], [5.295, 0.314, 11.385], [8.001, 0.454, 5.931], [0.483, 0.132, 6.133], [3.167, 1.306, 5.954], [6.786, 10.088, 5.193], [8.024, 4.979, 6.344], [1.736, 3.919, 9.931], [4.807, 1.142, 13.982], [5.19, 1.538, 12.465], [7.524, 7.674, 7.208], [7.779, 2.079, 5.752], [0.487, 0.898, 7.579], [6.814, 9.3, 9.565], [7.173, 6.557, 11.326], [7.997, 10.326, 7.46], [5.934, 3.531, 6.734], [3.774, 6.914, 6.164], [8.023, 2.676, 9.604], [2.658, 2.944, 12.64], [1.631, 9.313, 11.835], [7.532, 3.424, 6.676], [5.396, 5.067, 12.467], [3.947, 5.738, 8.915], [5.308, 9.598, 5.803], [4.627, 8.132, 5.452], [0.841, 7.464, 6.555], [4.285, 0.281, 5.386], [6.821, 1.559, 9.66], [7.842, 0.048, 11.57], [10.045, 10.014, 10.341], [9.328, 0.606, 11.293], [4.343, 5.45, 5.7], [0.009, 6.289, 9.306], [5.554, 6.426, 11.589], [7.686, 4.104, 10.336], [7.776, 8.286, 20.175], [1.606, 3.698, 11.607], [2.828, 5.141, 9.976], [10.31, 6.705, 14.95], [1.712, 0.873, 5.321], [8.24, 5.333, 11.252], [4.068, 2.63, 11.945], [3.715, 3.045, 21.801], [8.991, 9.862, 19.655], [2.391, 6.557, 18.448], [8.915, 8.292, 23.755], [6.082, 8.54, 17.145], [10.212, 3.041, 23.383], [2.301, 8.293, 22.282], [4.964, 3.041, 23.385], [6.436, 10.041, 21.993], [9.085, 3.15, 19.671], [5.723, 3.83, 15.216], [8.964, 6.54, 21.797], [1.181, 1.385, 18.283], [8.915, 1.294, 23.755], [10.212, 6.54, 23.383], [10.213, 10.04, 23.384], [7.549, 1.291, 22.279], [8.88, 6.568, 16.438], [2.619, 8.42, 20.151], [1.221, 8.279, 18.491], [1.617, 8.018, 16.544], [8.964, 10.04, 21.798], [3.666, 8.294, 23.758], [1.316, 4.816, 18.468], [0.025, 1.125, 16.574], [3.666, 4.798, 23.759], [2.3, 4.794, 22.283], [3.892, 6.592, 19.733], [7.979, 8.336, 15.96], [0.856, 4.791, 23.805], [3.666, 1.294, 23.758], [8.916, 4.793, 23.756], [1.187, 6.543, 21.994], [10.296, 4.847, 19.875], [8.966, 3.041, 21.797], [6.109, 8.29, 23.803], [7.771, 1.257, 20.115], [6.437, 3.041, 21.994], [10.225, 1.21, 19.595], [4.963, 10.04, 23.384], [4.041, 0.539, 15.641], [4.938, 8.183, 18.884], [6.108, 1.291, 23.806], [7.578, 10.074, 17.939], [1.186, 3.041, 21.996], [1.187, 10.043, 21.995], [7.55, 4.791, 22.28], [7.846, 2.864, 17.988], [2.299, 1.292, 22.284], [8.909, 6.527, 19.692], [10.224, 6.473, 17.916], [7.549, 8.292, 22.28], [3.792, 10.118, 19.58], [8.33, 4.738, 15.872], [4.946, 10.485, 17.594], [3.715, 10.042, 21.8], [4.963, 6.54, 23.383], [6.436, 6.541, 21.993], [3.715, 6.544, 21.799], [7.803, 4.766, 20.128], [10.293, 8.178, 19.954], [0.858, 8.292, 23.807], [8.466, 4.797, 12.83], [1.951, 4.657, 16.462], [3.93, 3.058, 19.669], [2.556, 1.232, 20.119], [2.565, 4.767, 20.198], [0.858, 1.29, 23.807], [4.918, 4.948, 19.33], [6.108, 4.79, 23.805], [2.356, 3.023, 18.434], [2.257, 10.116, 18.175], [9.105, 10.118, 16.2], [4.188, 7.919, 14.481], [5.119, 6.989, 16.071], [8.127, 1.278, 15.679], [6.055, 4.723, 17.238], [0.365, 5.288, 13.15], [9.268, 2.815, 16.265], [6.627, 4.025, 13.571], [1.24, 10.353, 13.398], [10.382, 3.273, 17.946], [7.521, 6.696, 17.969], [0.118, 9.23, 14.792], [6.583, 2.34, 12.583], [2.918, 9.717, 14.689], [5.343, 9.369, 15.399], [2.144, 7.284, 14.077], [10.07, 0.714, 12.708], [5.096, 2.734, 17.966], [9.739, 5.85, 10.959], [6.454, 1.314, 18.486], [10.059, 9.465, 17.881], [5.083, 1.203, 19.975], [2.612, 2.033, 15.904]]}, "structure_after_r2SCAN": {"cell_angstrom": [10.5, 10.5, 29.0], "elements": "O Si O Si O O O O O O Si O Si O O O O Si O Si O O O Si O O Si O O O O Si Si Si O O Si O Si O O O O O O O Si Si Si O Si O Si Si O Si O O O O Si O Si Si O O O O O O Si O O Hf O O Hf Hf Hf Hf O Hf O O Hf O Hf Hf Hf Hf O Hf O O O Hf O O Hf Hf O O O O O O O O O O O Hf Hf O O O O O Hf O Hf Hf O Hf Hf O O O Hf O O O O O O O Hf O O O O O O O Zr Zr O O La La Zr Zr Zr O O O O O O O O O O Zr O O O", "tags": "01110011101001001010010001100110000011100011000111010000011110111111101121121222211212222111122112211222212212121121222121121112222112111112121111111111111111111111111", "positions_angstrom": [[3.092, 1.121, 7.559], [0.83, 9.255, 10.365], [5.047, 6.27, 9.974], [6.639, 0.125, 10.455], [2.183, 6.984, 5.767], [3.866, 6.94, 7.808], [1.858, 2.415, 9.318], [0.355, 7.741, 10.13], [2.373, 3.602, 13.839], [9.058, 6.115, 8.477], [1.602, 3.0, 15.185], [5.565, 9.463, 7.4], [1.804, 0.98, 8.524], [0.492, 4.698, 9.256], [3.583, 2.873, 5.745], [0.832, 9.074, 6.406], [9.156, 2.146, 10.562], [8.568, 6.41, 6.966], [1.884, 10.118, 9.428], [7.041, 9.083, 7.962], [3.903, 4.361, 8.042], [0.011, 2.979, 14.679], [1.005, 6.893, 8.079], [4.42, 4.039, 6.527], [9.868, 6.897, 6.077], [4.769, 7.483, 12.483], [0.704, 7.473, 14.817], [9.535, 0.22, 5.398], [8.294, 2.97, 8.027], [2.098, 1.289, 12.673], [5.269, 0.245, 11.333], [8.001, 0.454, 5.931], [0.483, 0.132, 6.133], [3.167, 1.306, 5.954], [6.786, 10.088, 5.193], [8.024, 4.979, 6.344], [1.756, 3.943, 9.834], [4.675, 0.857, 13.925], [5.178, 1.394, 12.487], [7.524, 7.674, 7.208], [7.779, 2.079, 5.752], [0.487, 0.898, 7.579], [6.822, 9.274, 9.557], [7.156, 6.625, 11.307], [7.997, 10.326, 7.46], [5.934, 3.531, 6.734], [3.774, 6.914, 6.164], [7.956, 2.714, 9.599], [2.652, 2.746, 12.464], [1.408, 9.214, 11.893], [7.532, 3.424, 6.676], [5.418, 5.048, 12.384], [3.947, 5.738, 8.915], [5.308, 9.598, 5.803], [4.627, 8.132, 5.452], [0.841, 7.464, 6.555], [4.285, 0.281, 5.386], [6.802, 1.548, 9.645], [7.806, 0.034, 11.557], [10.034, 10.221, 10.334], [9.253, 0.7, 11.346], [4.343, 5.45, 5.7], [-0.022, 6.318, 9.287], [5.545, 6.405, 11.516], [7.543, 4.165, 10.24], [7.377, 7.762, 19.829], [1.674, 3.629, 11.476], [2.812, 5.195, 9.959], [10.021, 6.33, 14.724], [1.712, 0.873, 5.321], [8.155, 5.348, 11.189], [4.166, 2.596, 11.971], [3.311, 2.509, 21.463], [8.614, 9.335, 19.318], [1.955, 6.032, 18.166], [8.511, 7.756, 23.417], [5.767, 7.99, 16.91], [9.808, 2.504, 23.045], [1.897, 7.757, 21.944], [4.56, 2.505, 23.047], [6.032, 9.505, 21.655], [8.667, 2.635, 19.329], [5.243, 3.589, 14.932], [8.56, 6.004, 21.46], [0.761, 0.815, 17.934], [8.511, 0.758, 23.417], [9.808, 6.004, 23.045], [9.809, 9.504, 23.046], [7.145, 0.755, 21.942], [8.514, 6.044, 16.064], [2.24, 7.894, 19.824], [0.863, 7.78, 18.165], [1.334, 7.574, 16.25], [8.56, 9.504, 21.46], [3.262, 7.758, 23.421], [0.899, 4.287, 18.176], [-0.321, 0.65, 16.165], [3.262, 4.262, 23.421], [1.896, 4.258, 21.946], [3.479, 6.041, 19.411], [7.676, 7.82, 15.645], [0.452, 4.255, 23.468], [3.262, 0.758, 23.42], [8.512, 4.257, 23.418], [0.783, 6.007, 21.656], [9.868, 4.318, 19.568], [8.562, 2.505, 21.459], [5.705, 7.754, 23.465], [7.378, 0.749, 19.797], [6.033, 2.504, 21.656], [9.814, 0.703, 19.256], [4.559, 9.504, 23.046], [3.858, 0.174, 15.52], [4.571, 7.575, 18.6], [5.704, 0.755, 23.468], [7.239, 9.563, 17.649], [0.782, 2.505, 21.658], [0.783, 9.507, 21.657], [7.146, 4.255, 21.942], [7.425, 2.358, 17.644], [1.895, 0.756, 21.946], [8.503, 6.003, 19.342], [9.814, 5.933, 17.57], [7.145, 7.756, 21.942], [3.427, 9.594, 19.285], [7.889, 4.23, 15.42], [4.612, 9.899, 17.441], [3.311, 9.506, 21.462], [4.559, 6.004, 23.046], [6.032, 6.005, 21.655], [3.311, 6.008, 21.461], [7.375, 4.244, 19.773], [9.89, 7.652, 19.595], [0.454, 7.755, 23.469], [8.349, 4.722, 12.713], [1.649, 4.172, 16.261], [3.501, 2.491, 19.327], [2.165, 0.685, 19.799], [2.149, 4.215, 19.872], [0.454, 0.754, 23.469], [4.47, 4.358, 18.998], [5.704, 4.254, 23.467], [1.898, 2.45, 18.133], [1.914, 9.611, 17.868], [8.754, 9.602, 15.85], [3.888, 7.598, 14.259], [4.804, 6.558, 15.793], [7.742, 0.749, 15.414], [5.671, 4.189, 16.981], [0.228, 4.949, 12.946], [8.911, 2.291, 15.894], [6.517, 3.914, 13.546], [1.076, 10.307, 13.425], [9.944, 2.775, 17.598], [7.148, 6.189, 17.613], [-0.161, 8.858, 14.515], [6.59, 2.156, 12.7], [2.686, 9.401, 14.568], [5.093, 8.978, 15.218], [1.849, 6.93, 13.787], [9.92, 0.756, 12.806], [4.623, 2.092, 17.543], [9.681, 5.814, 10.911], [6.083, 0.789, 18.193], [9.749, 9.043, 17.558], [4.701, 0.724, 19.695], [2.208, 1.513, 15.563]]}, "run_times": ["melt and quench of 2 cells with the learned potential PET-MAD, 64 runs (167 atoms): 2,457 to 5,868 s each on 4 vCPUs (AMD EPYC, Intel Xeon).", "r²SCAN relaxation, 128 runs (167 atoms): 83 to 925 s each on 16 vCPUs (AMD EPYC, Intel Xeon).", "HSE06 single point, 4 runs (167 atoms): 431 to 597 s each on 16 vCPUs (AMD EPYC)."]}